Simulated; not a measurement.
{"film": "amorphous InGaZnO₄ (cooled at 3 K/ps)", "defect": "an oxygen vacancy", "method": "Plane-wave PAW DFT in VASP 6.6.1, with the potentials In_d, Ga_d_GW, Zn, O and H, at 450 eV, in a periodic amorphous cell of about 72 metal atoms, made self-consistent at the one k-point (¼, ¼, ¼). Each run begins with a rough one in PBEsol, which in a charged cell gives a BRMIX warning, as it starts from neutral atoms. Every run is a single point at a structure that r²SCAN relaxed in our DFT code, in a cell that a learned potential had quenched. A defect's structure is a minimum from a search about one site. It needn't be the lowest there, nor its charge the stable one. The cell has one defect for about 100 O, and a uniform background cancels any charge. Its O are matched to the perfect film's by the least movement, which also names any vacant site, and a distance from the defect is from the nearest of that site and its H. r²SCAN and LAK are meta-GGAs, and HSE06 is a screened hybrid. A shift is a core electron's binding energy, as XPS sees it, less its element's mean in the perfect cell. An initial-state shift has no hole, and is that of the depth of r²SCAN's 1s level, for the metals too. A shift with the hole comes from the cost in total energy of taking an electron from one atom's O 1s, In 3d, Ga 2p or Zn 2p shell and out of the cell, while the valence electrons relax, without spin, and the atoms and the other core electrons are held. That cost less the 1s level's depth is set against its mean over eight O, or two atoms of that metal, drawn at random from the perfect cell, and the difference is added to the initial-state shift. A defect's cell is aligned with the perfect one on the levels of the half of the atoms that lie furthest from the defect. The atoms described are any hydroxyl's O, the nearest metal to any H on metal and, where electrons are trapped, the nearby metal or pair of metals whose spheres gain most s electrons in r²SCAN. Beside an H, those must also match the metals that hold the electrons in our DFT code. If that leaves no O or no metal, the most changed one is added, which is that within 4 Å whose 1s level the defect moves most, up or down. In, Ga and Zn count as bonded to O within 2.65, 2.35 and 2.5 Å, and to H within 2.45, 2.2 and 2.25, and H to O within 1.3.", "film's_making": "The film is modelled by 8 cubic, periodic and stoichiometric cells of 168 atoms, with no surface and no hydrogen of their own. A learned potential cooled each from a melt, at 3 K/ps from 1,900 to 700 K, at no pressure. r²SCAN relaxed the cells to zero pressure, though a cube keeps a shear stress of about 1 GPa, and aged them: it put a vacancy (neutral, and +2) or a proton at each O, or a hydride beside each metal atom, relaxed, undid that and relaxed again, and kept any form that was over 0.04 eV lower with no O–O or metal–metal bond. A wider search can still find lower ones. A sputtered or ALD film isn't made so, and its structure may differ.", "known_errors": "An initial-state shift can have the wrong sign beside a defect: in our first 450 or so defects, r²SCAN's hole added 0.4 to 1.0 eV at a hydroxyl, and took 0.3 to 1.0 eV from a metal with trapped electrons, 0.2 ± 0.1 from a hydride's metal and 0.1 ± 0.2 from an O beside a vacancy. Beside a charged defect that was alone, with no free carriers, the shifts would be roughly 0.2 eV higher for each positive charge and lower for each negative one, which can be 100% of them, and that isn't added. The few drawn atoms leave the zero of the shifts with a hole unsure by about 0.04 eV, or 8% of a shift of 0.5 eV. In five defects' cells, a cutoff of 600 eV or four k-points moved r²SCAN's shifts by at most 0.01 eV, or 2% of their mean size. Between gases, such shifts were within about 5% of those of PySCF with all electrons, though each metal had only two or three gases. No larger cell was tried, and no second code has repeated a film.", "lab_check": "Against hydroxyls' measured O 1s shifts in eight crystalline hydroxides and oxyhydroxides, r²SCAN's were 14% (0.16 eV) off on average, mostly too small, which passes our bar of 25%. LAK's and HSE06's were 12% off. In amorphous InGaZnO₄, ZnGa₂O₄ and ZnAl₂O₄, seven separations of O 1s from a metal's line, less the same in that metal's own oxide, were 92% (0.23 eV) off in r²SCAN, which misses that bar, though the sources themselves scatter by 0.1 to 0.3 eV. The shifts of metal–metal bonds in GaSe and InSe had the right sign and were 33% too small, but are too few for a test. No shift at a vacancy or a hydride was checked.", "series": "XPS shifts: oxygen vacancies in amorphous InGaZnO₄ (cooled at 3 K/ps)", "cell": {"name": "cell 4, site 108", "atoms_with_no_defect": "In24 Ga24 Zn24 O96", "side_Å": 12.76, "film's_density_g/cm³": 5.88}, "charge": "0", "metals_about_the_vacant_site_in_the_perfect_film": "GaZn3", "atoms_within_4_Å_of_the_defect_or_described_below,_by_their_numbers_in_this_cell,_xyz_in_Å": "the vacant site: 0.00 0.00 0.00; Ga 37: -0.43 0.34 1.53; Zn 69: -0.59 -1.28 -1.07; Zn 50: 1.49 -1.02 0.23; O 75: 1.96 -0.93 -1.70; O 85: -1.29 -1.22 2.26; O 123: -2.17 1.70 -1.17; O 136: -1.77 1.53 2.05; Zn 67: -0.75 1.82 -2.41; O 143: 0.73 0.89 2.91; O 121: 1.16 2.09 -2.06; O 166: -0.92 -0.23 -3.02; O 97: -2.55 -1.57 -1.16; O 72: 1.21 -2.94 0.86; O 78: 2.78 -0.84 1.69; Ga 35: -3.30 0.25 -0.94; O 157: 0.11 -2.94 -1.81; O 105: 3.13 1.43 -0.56; Zn 70: 0.04 -2.67 2.36; Ga 25: 2.50 0.73 -2.44; In 17: 1.99 3.18 -0.38; O 145: 0.58 3.58 1.07; Zn 68: -3.18 -1.32 1.76; Zn 52: 3.62 0.83 1.30", "atoms": [{"line": "O 1s of atom 166", "is": "the most changed O within 4 Å", "neighbours_(and_how_many_O_each_metal_has)": "Ga at 1.87 Å (4 O), Ga at 1.91 Å (5 O), Zn at 2.15 Å (4 O), Zn at 2.24 Å (3 O)", "from_the_defect_Å": 3.17, "in_the_perfect_film": "Ga at 1.84 Å (4 O), Ga at 1.85 Å (5 O), Zn at 2.04 Å (4 O)", "moved_from_there_Å": 0.08, "initial-state_shift_in_r²SCAN_eV": 1.03, "of_which_the_change_from_the_perfect_film_eV": 0.54, "shift_with_the_hole_eV": {"r²SCAN": 0.98, "LAK": 1.0, "HSE06": 1.01}}, {"line": "Ga 2p of atom 37", "is": "a metal with a share of the trapped electrons", "neighbours": "O at 1.86, 1.89 and 1.92 Å; nearest metal Zn at 2.69 Å", "from_the_defect_Å": 1.62, "in_the_perfect_film": "O at 1.81, 1.84, 1.85 and 1.89 Å; nearest metal Ga at 3.10 Å", "moved_from_there_Å": 0.25, "s_electrons_gained_in_r²SCAN": 0.07, "initial-state_shift_in_r²SCAN_eV": 0.03, "of_which_the_change_from_the_perfect_film_eV": 0.28, "shift_with_the_hole_eV": {"r²SCAN": -0.5, "LAK": -0.53, "HSE06": -0.52}}, {"line": "Zn 2p of atom 50", "is": "a metal with a share of the trapped electrons", "neighbours": "O at 1.95, 1.99 and 2.04 Å; nearest metal Zn at 2.47 Å", "from_the_defect_Å": 1.82, "in_the_perfect_film": "O at 1.92, 1.92, 2.07 and 2.09 Å; nearest metal Zn at 2.67 Å", "moved_from_there_Å": 0.32, "s_electrons_gained_in_r²SCAN": 0.05, "initial-state_shift_in_r²SCAN_eV": 0.85, "of_which_the_change_from_the_perfect_film_eV": 0.67, "shift_with_the_hole_eV": {"r²SCAN": 0.13, "LAK": 0.06, "HSE06": 0.09}}], "other_atoms_within_4_Å": {"columns": "the atom (and its neighbours), its distance from the defect in Å, its initial-state shift in r²SCAN, and the change in that from the perfect film, in eV", "rows": ["Zn 69 (3 O, was 4 O) 1.77 1.03 0.72", "O 75 (Ga2Zn) 2.76 0.18 0.14", "O 85 (GaZn3) 2.87 0.04 -0.09", "O 123 (GaZn2) 2.99 0.10 0.22", "O 136 (Ga2Zn) 3.11 -0.45 -0.06", "Zn 67 (4 O) 3.12 0.58 0.49", "O 143 (In2Ga) 3.13 -0.50 -0.14", "O 121 (InGaZn2) 3.16 0.44 -0.07", "O 97 (Ga3Zn) 3.21 0.47 -0.09", "O 72 (InZn3) 3.30 -0.08 -0.12", "O 78 (InZn3) 3.36 0.05 -0.28", "Ga 35 (4 O) 3.44 0.16 0.02", "O 157 (In2GaZn) 3.46 -0.15 0.09", "O 105 (In2GaZn) 3.49 -0.08 -0.01", "Zn 70 (4 O) 3.57 -0.03 0.01", "Ga 25 (5 O) 3.57 -0.02 -0.03", "In 17 (5 O) 3.77 0.48 -0.01", "O 145 (In2Ga) 3.78 0.19 -0.06", "Zn 68 (4 O) 3.87 -0.28 -0.04", "Zn 52 (4 O) 3.93 -0.10 -0.13"]}, "initial-state_shifts_in_r²SCAN_of_the_cell's_95_O": {"mean_change_from_the_perfect_film_of_the_13_within_4_Å_eV": 0.01, "greatest_eV": {"here": 1.03, "at_the_same_sites_in_the_perfect_film": 0.93}, "number_over_+0.8_eV": {"here": 3, "at_the_same_sites_in_the_perfect_film": 2}}, "mean_seconds_for_one_hole_on_16_vCPUs,_with_the_last_two_starting_from_r²SCAN's_orbitals": {"the start in PBEsol": 344, "r²SCAN": 535, "LAK": 518, "HSE06": 3863}, "run_times": ["r²SCAN ground state, with core levels and field gradients, in VASP, 2 runs (167 to 168 atoms): 888 to 926 s each on 16 vCPUs (AMD EPYC).", "single points with a core hole in r²SCAN, then LAK, then HSE06, in VASP, 3 runs (167 atoms): 3,288 to 9,016 s each on 16 vCPUs (Intel Xeon).", "LAK ground state, with core levels and field gradients, in VASP (167 atoms): 758 s on 16 vCPUs (Intel Xeon).", "HSE06 ground state, with core levels and field gradients, in VASP (167 atoms): 2,785 s on 16 vCPUs (AMD EPYC)."]}